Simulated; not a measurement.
{"material": "TaN on CdZnTe₂(001)", "family": "semiconductors under one contact", "design": {"semiconductor": "CdZnTe2", "face": "(001)", "contact": "TaN"}, "name": "TaN on CdZnTe₂(001)", "semiconductor": "CdZnTe2", "semiconductor_face": "(001)", "contact": "TaN", "contact_structure": "rock salt", "contact_space_group": "Fm-3m", "spin": "none, so any magnetic order is left out", "terminating_element": null, "segregated_element": null, "method": "Periodic cells of alternating semiconductor and contact, each with two interfaces and its own orientation of the contact, which takes the strain. The learned potential PET-MAD chose each cell's endings and arrangement. Our DFT code then relaxed all but the semiconductor's middle in r²SCAN (PAW, 480 eV). A barrier joins r²SCAN's Fermi level to the bulk's HSE06 band edges through the electrostatic potential in that middle, with spin–orbit coupling in the valence edge. It and the interface energy are means of the cell's two interfaces. The interface energy is against the bulk semiconductor and a bulk supercell of the strained contact that is free to distort, at the chemical potentials given, which are in the middle of any range that is left free, and against the pure element for any added atoms. That supercell has the area in which the cell was searched, and is at least 8 Å thick. The interface energy with no reservoir has each cell at the potentials that favour it least, of those that the two crystals allow with the difference between the two mixed elements held as given. A relaxation has settled once its forces are under 0.12 eV/Å and the next step promises under 0.03 eV, or once they are under 0.35 eV/Å and two steps have gained under 0.03 eV.", "check_against_measurements": {"summary": "The calculated electron barriers were compared with 84 published values, for cleanly laid metals and a few silicides on 16 semiconductors, and their difference between two semiconductors under one contact was 0.42 eV off (root mean square), or 0.38 eV without two partly finished cases. Diamond, SiC, GaN and ZnO were then set aside, as their barriers had been 0.6 to 1.2 eV off in separate checks of changing the contact, and on the other eleven it was 0.30 eV off, against 0.58 eV for predicting none, with barriers that were 0.16 eV too low on average, and nearly 0.4 eV on ZnS, ZnTe and CdTe. The difference between two contacts on one III–V crystal was worse than predicting none, and so was that between two nitrides or other such compounds on Si or Ge. On Ge, counting a later comparison, six of the seven contacts that were calculated under 0.35 eV measure 0.49 to 0.60. The ordered alloys, InAs, GaSb, AlSb, AlP, BP, BAs, BeTe, CdSe, the polar faces of CdS, compound contacts on any of these but Si and Ge, hole barriers, interface energies and the effect of changing the face are unchecked.", "properties": {"electron barrier": {"bar": "missed, with an error in a change of 0.42 eV, against a bar of 0.40 and 1.50 for predicting no change, once two partly finished cases are counted", "least_change_taken_as_resolved": "0.45 eV"}}, "failed": {"a barrier's change between two contacts on one III–V crystal": "an error in a change of 0.22 eV, against a bar of 0.40 and 0.17 for predicting no change", "a barrier's change between two nitrides or other such compounds on Si or Ge": "an error in a change of 0.36 eV, against a bar of 0.40 and 0.26 for predicting no change"}}, "notes": ["every interface is clean and at 0 K; the search lets the outer 3 to 4 Å of each crystal mix, which for a reactive metal can take up most or all of the contact, as that may be only 11 Å thick", "the search is short and can miss the lowest arrangement, and the barriers have no image lowering or band bending", "the k-mesh is shifted to leave out the zone's centre, so states at a band's very edge aren't sampled; a negative barrier means that the Fermi level lies in the band, and its size is rough", "VASP supplied the band edges' small steps from the k-mesh to the true extrema, and the spin–orbit shift", "the two mixed elements' chemical potentials differ as the energies of formation of CdTe and ZnTe do, or as nearly as the contact allows", "CdZnTe₂ is an ordered crystal, which stands for the alloy with equal parts", "a parent compound's calculated gap is 0.2 to 0.4 eV too narrow, so this crystal's is probably narrower than the real alloy's"], "caution": "Some of these results are doubtful; see the notes after them.", "electron_barrier_eV": 0.63, "hole_barrier_eV": 0.85, "hse06_band_gap_eV": 1.48, "interface_energy_J_per_m2": 0.86, "interface_energy_with_no_reservoir_J_per_m2": 1.41, "values_are": "means over the cells", "cells_without_a_result": 0, "barrier_standard_error_eV": 0.2, "barrier_standard_error_is": "from these cells' scatter", "chemical_potentials_against_the_elements_eV": {"Cd": -0.56, "Zn": -0.56, "Te": -0.56, "Ta": -0.96, "N": -0.96}, "cells": [{"contact_face": "(100)", "contact_strains_percent": [1.6, 1.6], "area_angstrom2": 39.9, "formula": "Cd8N28Ta27Te16Zn6", "electron_barrier_eV": 0.9, "hole_barrier_eV": 0.58, "interface_energy_J_per_m2": 0.85, "k_mesh": [4, 4, 1], "largest_force_eV_per_angstrom": 0.181, "relaxation_settled": true, "thickest_mixed_layer_angstrom": 0.0, "contact_atoms": 55, "contact_atoms_over_3.6_angstrom_from_the_semiconductors": 44, "structure_from_the_learned_potential": {"lattice_angstrom": [[4.468, 4.468, 0.0], [-4.468, 4.468, 0.0], [2.229, -2.242, 41.043]], "species": ["N", "N", "N", "N", "Ta", "Ta", "Ta", "Ta", "Ta", "N", "N", "Ta", "Ta", "N", "N", "Te", "Te", "Cd", "Cd", "Te", "Te", "Zn", "Zn", "Te", "Te", "Cd", "Cd", "Te", "Te", "Zn", "Zn", "Te", "Te", "Cd", "Cd", "Te", "Te", "Zn", "Zn", "Te", "Te", "Cd", "Cd", "Te", "Te", "N", "N", "N", "N", "Ta", "Ta", "Ta", "Ta", "Ta", "Ta", "Ta", "Ta", "N", "N", "N", "N", "N", "N", "N", "N", "Ta", "Ta", "Ta", "Ta", "N", "N", "N", "N", "Ta", "Ta", "Ta", "Ta", "N", "N", "N", "N", "Ta", "Ta", "Ta", "Ta"], "cartesian_positions_angstrom": [[-0.003, 6.745, -17.634], [-2.454, 4.424, -17.605], [2.062, 4.432, -17.594], [0.037, 2.29, -17.605], [-0.188, 4.404, -17.614], [-2.149, 2.242, -17.598], [-0.184, 0.199, -17.609], [-2.273, 6.613, -17.611], [-0.092, 6.793, -15.626], [-0.149, 8.814, -15.591], [-2.129, 6.675, -15.519], [-2.097, 4.482, -15.452], [2.118, 4.662, -15.424], [2.07, 6.738, -15.439], [-0.034, 4.611, -15.456], [-2.416, 4.451, -12.722], [2.196, 4.469, -12.7], [-2.226, 6.674, -11.052], [-2.19, 2.243, -11.035], [0.008, 6.7, -9.313], [0.017, 2.237, -9.289], [-0.001, -0.008, -7.842], [0.001, 4.477, -7.839], [2.234, 4.468, -6.376], [-2.234, 4.468, -6.376], [2.234, 2.234, -4.653], [2.234, 6.702, -4.653], [0.0, 6.702, -2.929], [0.0, 2.234, -2.929], [0.0, 0.0, -1.464], [0.0, 4.468, -1.464], [2.234, 4.468, 0.0], [-2.234, 4.468, 0.0], [2.234, 2.234, 1.724], [2.234, 6.702, 1.724], [0.0, 6.702, 3.447], [0.0, 2.234, 3.447], [0.0, 0.0, 4.912], [0.0, 4.468, 4.912], [2.234, 4.468, 6.376], [-2.234, 4.468, 6.376], [2.237, 2.239, 8.111], [2.237, 6.707, 8.115], [-0.001, 6.645, 9.812], [0.002, 2.194, 9.811], [-2.252, 2.311, 12.526], [2.211, 2.305, 12.552], [-0.054, 8.911, 12.57], [-0.056, 4.448, 12.581], [0.016, 6.642, 12.578], [-0.024, 2.172, 12.577], [2.169, 4.57, 12.686], [-2.309, 4.579, 12.682], [2.12, 6.594, 14.73], [-2.349, 6.595, 14.741], [0.037, 0.162, 14.766], [0.039, 4.632, 14.767], [-0.107, 2.421, 14.734], [-0.111, 6.886, 14.737], [2.269, 4.334, 14.743], [-2.196, 4.335, 14.729], [-2.196, 2.405, 16.92], [-0.122, -0.103, 16.964], [-0.126, 4.362, 16.951], [2.274, 2.405, 16.934], [0.038, 2.148, 16.884], [-2.357, 4.621, 16.885], [2.108, 4.619, 16.904], [0.035, 6.616, 16.888], [2.332, 4.407, 19.073], [-0.22, 6.677, 19.073], [-0.217, 2.207, 19.073], [-2.137, 4.409, 19.028], [0.072, -0.016, 19.131], [-2.427, 2.175, 19.081], [2.04, 2.182, 19.087], [0.074, 4.455, 19.112], [2.325, 2.392, 21.25], [-0.252, 4.642, 21.231], [-0.259, 0.163, 21.281], [-2.144, 2.376, 21.219], [0.059, 6.85, 21.256], [2.011, 4.609, 21.251], [-2.444, 4.609, 21.212], [0.056, 2.386, 21.269]]}, "structure_relaxed_in_r2scan": {"lattice_angstrom": [[4.468, 4.468, 0.0], [-4.468, 4.468, 0.0], [2.309, -2.218, 41.048]], "species": ["N", "N", "N", "N", "Ta", "Ta", "Ta", "Ta", "Ta", "N", "N", "Ta", "Ta", "N", "N", "Te", "Te", "Cd", "Cd", "Te", "Te", "Zn", "Zn", "Te", "Te", "Cd", "Cd", "Te", "Te", "Zn", "Zn", "Te", "Te", "Cd", "Cd", "Te", "Te", "Zn", "Zn", "Te", "Te", "Cd", "Cd", "Te", "Te", "N", "N", "N", "N", "Ta", "Ta", "Ta", "Ta", "Ta", "Ta", "Ta", "Ta", "N", "N", "N", "N", "N", "N", "N", "N", "Ta", "Ta", "Ta", "Ta", "N", "N", "N", "N", "Ta", "Ta", "Ta", "Ta", "N", "N", "N", "N", "Ta", "Ta", "Ta", "Ta"], "cartesian_positions_angstrom": [[-0.127, 6.818, -17.58], [-2.623, 4.482, -17.509], [1.9, 4.483, -17.521], [-0.093, 2.347, -17.622], [-0.332, 4.429, -17.657], [-2.306, 2.297, -17.636], [-0.375, 0.297, -17.671], [-2.368, 6.644, -17.673], [-0.269, 6.944, -15.612], [-0.406, 8.873, -15.587], [-2.236, 6.557, -15.507], [-2.125, 4.516, -15.417], [1.975, 4.8, -15.391], [1.861, 6.775, -15.427], [-0.145, 4.677, -15.487], [-2.57, 4.432, -12.694], [1.952, 4.461, -12.672], [-2.171, 6.652, -11.035], [-2.117, 2.23, -11.027], [0.048, 6.701, -9.313], [0.055, 2.234, -9.275], [-0.005, -0.012, -7.836], [-0.002, 4.483, -7.834], [2.234, 4.468, -6.376], [-2.234, 4.468, -6.376], [2.234, 2.234, -4.653], [2.234, 6.702, -4.653], [0.0, 6.702, -2.929], [0.0, 2.234, -2.929], [0.0, 0.0, -1.464], [0.0, 4.468, -1.464], [2.234, 4.468, 0.0], [-2.234, 4.468, 0.0], [2.234, 2.234, 1.724], [2.234, 6.702, 1.724], [0.0, 6.702, 3.447], [0.0, 2.234, 3.447], [0.0, 0.0, 4.912], [0.0, 4.468, 4.912], [2.234, 4.468, 6.376], [-2.234, 4.468, 6.376], [2.239, 2.23, 8.102], [2.241, 6.701, 8.113], [-0.002, 6.601, 9.78], [0.005, 2.393, 9.784], [-2.293, 2.362, 12.371], [2.105, 2.3, 12.63], [-0.14, 8.956, 12.532], [-0.102, 4.557, 12.702], [0.099, 6.795, 12.56], [-0.231, 2.182, 12.545], [2.087, 4.614, 12.748], [-2.419, 4.607, 12.754], [2.066, 6.657, 14.668], [-2.444, 6.622, 14.747], [0.064, 0.165, 14.773], [0.088, 4.653, 14.862], [-0.174, 2.397, 14.751], [-0.215, 6.826, 14.758], [2.304, 4.379, 14.778], [-2.14, 4.401, 14.774], [-2.285, 2.386, 16.896], [-0.221, -0.026, 16.926], [-0.244, 4.437, 16.98], [2.204, 2.393, 16.944], [-0.022, 2.209, 17.0], [-2.477, 4.643, 16.881], [1.989, 4.646, 16.909], [-0.033, 6.669, 16.99], [2.22, 4.408, 19.086], [-0.197, 6.922, 19.168], [-0.2, 2.45, 19.19], [-2.238, 4.426, 19.001], [0.0, 0.22, 19.068], [-2.437, 2.171, 19.112], [2.006, 2.198, 19.099], [0.011, 4.695, 19.059], [2.313, 2.327, 21.258], [-0.31, 4.612, 21.182], [-0.288, 0.129, 21.261], [-2.144, 2.348, 21.262], [0.046, 6.82, 21.349], [1.971, 4.58, 21.261], [-2.487, 4.578, 21.149], [0.025, 2.378, 21.366]]}}, {"contact_face": "(110)", "contact_strains_percent": [1.6, -4.2], "area_angstrom2": 79.8, "formula": "Cd16N48Ta42Te36Zn16", "electron_barrier_eV": 0.76, "hole_barrier_eV": 0.71, "interface_energy_J_per_m2": 0.54, "rough_electron_barriers_at_the_semiconductors_upper_and_lower_faces_from_the_field_in_its_middle_eV": [0.92, 0.6], "k_mesh": [4, 4, 1], "largest_force_eV_per_angstrom": 0.133, "relaxation_settled": true, "thickest_mixed_layer_angstrom": 0.0, "contact_atoms": 90, "contact_atoms_over_3.6_angstrom_from_the_semiconductors": 76, "structure_from_the_learned_potential": {"lattice_angstrom": [[8.936, 0.0, 0.0], [0.0, 8.936, 0.0], [-2.551, -3.179, 40.84]], "species": ["Ta", "Ta", "Ta", "Ta", "Ta", "Ta", "N", "N", "N", "N", "N", "N", "N", "N", "N", "N", "Ta", "Ta", "Ta", "Ta", "Ta", "Ta", "N", "N", "N", "N", "N", "N", "Ta", "N", "Ta", "N", "Ta", "Te", "Te", "Te", "Te", "Cd", "Cd", "Cd", "Cd", "Te", "Te", "Te", "Te", "Zn", "Zn", "Zn", "Zn", "Te", "Te", "Te", "Te", "Cd", "Cd", "Cd", "Cd", "Te", "Te", "Te", "Te", "Zn", "Zn", "Zn", "Zn", "Te", "Te", "Te", "Te", "Cd", "Cd", "Cd", "Cd", "Te", "Te", "Te", "Te", "Zn", "Zn", "Zn", "Zn", "Te", "Te", "Te", "Te", "Cd", "Cd", "Cd", "Cd", "Te", "Te", "Te", "Te", "Zn", "Zn", "Zn", "Zn", "Te", "Te", "Te", "Te", "Ta", "Ta", "N", "N", "N", "N", "Ta", "N", "Ta", "N", "Ta", "N", "Ta", "Ta", "Ta", "N", "N", "N", "N", "N", "Ta", "N", "N", "N", "N", "Ta", "N", "N", "Ta", "Ta", "Ta", "Ta", "Ta", "Ta", "Ta", "Ta", "Ta", "Ta", "Ta", "N", "N", "N", "N", "N", "N", "Ta", "Ta", "Ta", "Ta", "Ta", "Ta", "N", "N", "N", "N", "N", "N"], "cartesian_positions_angstrom": [[2.769, 5.257, -18.116], [2.774, 8.139, -18.103], [7.2, 2.214, -18.152], [7.213, 8.213, -18.088], [7.206, 5.135, -18.086], [2.79, 2.17, -17.985], [4.988, 5.182, -18.057], [0.537, 5.245, -18.048], [5.001, 8.17, -18.058], [0.544, 8.146, -18.011], [5.013, 2.226, -18.084], [0.533, 2.188, -17.96], [2.688, 3.682, -16.499], [2.672, 0.754, -16.442], [7.117, 6.677, -16.523], [2.654, 6.679, -16.411], [0.191, 3.698, -16.412], [0.202, 6.679, -16.431], [4.985, 3.678, -16.413], [0.188, 0.724, -16.391], [4.971, 0.739, -16.41], [5.11, 6.678, -16.375], [7.085, 0.773, -16.441], [7.088, 3.646, -16.412], [4.71, 5.203, -15.172], [4.711, 8.147, -15.168], [0.63, 5.198, -15.157], [0.625, 8.149, -15.141], [2.624, 5.02, -15.083], [0.119, 2.216, -15.083], [2.621, 8.33, -15.06], [5.14, 2.21, -15.087], [7.101, 2.242, -14.545], [7.227, 4.287, -12.751], [7.234, 0.184, -12.745], [2.957, 0.051, -12.437], [2.944, 4.418, -12.447], [6.591, 6.712, -11.221], [1.943, 2.234, -11.033], [2.182, 6.702, -10.995], [6.542, 2.236, -10.934], [8.846, 6.699, -9.388], [4.508, 6.698, -9.316], [4.324, 2.232, -9.285], [8.817, 2.234, -9.227], [-0.002, -0.038, -7.835], [-0.002, 4.502, -7.834], [4.481, 0.006, -7.842], [4.483, 4.455, -7.841], [6.702, 8.936, -6.376], [6.702, 4.468, -6.376], [2.234, 0.0, -6.376], [2.234, 4.468, -6.376], [6.702, 6.702, -4.653], [6.702, 2.234, -4.653], [2.234, 6.702, -4.653], [2.234, 2.234, -4.653], [8.936, 6.702, -2.929], [0.0, 2.234, -2.929], [4.468, 6.702, -2.929], [4.468, 2.234, -2.929], [0.0, 0.0, -1.464], [0.0, 4.468, -1.464], [4.468, 0.0, -1.464], [4.468, 4.468, -1.464], [6.702, 8.936, 0.0], [6.702, 4.468, 0.0], [2.234, 0.0, 0.0], [2.234, 4.468, 0.0], [6.702, 6.702, 1.724], [6.702, 2.234, 1.724], [2.234, 6.702, 1.724], [2.234, 2.234, 1.724], [8.936, 6.702, 3.447], [0.0, 2.234, 3.447], [4.468, 6.702, 3.447], [4.468, 2.234, 3.447], [0.0, 0.0, 4.912], [0.0, 4.468, 4.912], [4.468, 0.0, 4.912], [4.468, 4.468, 4.912], [6.702, 8.936, 6.376], [6.702, 4.468, 6.376], [2.234, 0.0, 6.376], [2.234, 4.468, 6.376], [6.712, 6.71, 8.085], [6.712, 2.227, 8.147], [2.232, 6.694, 8.062], [2.261, 2.238, 8.097], [4.45, 6.776, 9.771], [0.02, 6.712, 9.78], [0.054, 2.17, 9.854], [4.445, 2.23, 9.891], [8.884, 4.471, 11.178], [4.465, 4.57, 11.182], [0.15, 8.87, 11.397], [4.321, 8.913, 11.429], [6.709, 8.614, 12.537], [2.223, 4.804, 12.621], [6.679, 4.213, 12.633], [2.22, 8.944, 13.051], [2.178, 6.654, 14.88], [7.866, 4.975, 14.948], [0.115, 6.48, 14.965], [0.112, 3.512, 15.063], [4.232, 6.494, 15.094], [4.252, 3.506, 15.108], [2.177, 3.556, 15.14], [4.685, 0.537, 15.152], [6.757, 0.493, 15.128], [8.774, 0.549, 15.214], [4.567, 5.018, 16.341], [2.286, 7.991, 16.498], [0.104, 7.924, 16.447], [4.491, 2.038, 16.399], [4.484, 7.965, 16.42], [2.276, 1.999, 16.473], [2.291, 5.037, 16.467], [6.654, 4.991, 16.535], [6.735, 7.965, 16.444], [6.718, 2.027, 16.469], [0.076, 2.055, 16.493], [4.367, 6.427, 18.03], [4.359, 3.55, 18.018], [-0.076, 6.531, 18.089], [-0.095, 3.461, 18.141], [2.105, 0.552, 17.989], [-0.143, 0.509, 18.098], [4.337, 0.544, 18.048], [2.102, 6.409, 18.034], [6.626, 6.556, 18.025], [6.629, 3.441, 18.058], [2.083, 3.539, 18.083], [6.58, 0.529, 18.152], [4.651, 4.973, 19.614], [0.149, 5.025, 19.561], [4.64, 7.952, 19.577], [0.174, 7.998, 19.696], [4.645, 2.054, 19.596], [0.172, 1.958, 19.692], [2.436, 2.04, 19.605], [6.91, 1.994, 19.741], [2.429, 4.991, 19.676], [6.896, 5.023, 19.592], [2.431, 7.954, 19.564], [6.908, 7.97, 19.717], [2.138, 6.502, 21.207], [6.617, 6.462, 21.247], [2.148, 0.517, 21.175], [6.613, 0.505, 21.289], [2.147, 3.498, 21.234], [6.61, 3.547, 21.213], [-0.137, 3.536, 21.125], [4.336, 3.495, 21.215], [-0.14, 6.472, 21.215], [4.321, 6.481, 21.121], [-0.144, 0.498, 21.317], [4.332, 0.527, 21.086]]}, "structure_relaxed_in_r2scan": {"lattice_angstrom": [[8.936, 0.0, 0.0], [0.0, 8.936, 0.0], [-2.513, -3.063, 41.1]], "species": ["Ta", "Ta", "Ta", "Ta", "Ta", "Ta", "N", "N", "N", "N", "N", "N", "N", "N", "N", "N", "Ta", "Ta", "Ta", "Ta", "Ta", "Ta", "N", "N", "N", "N", "N", "N", "Ta", "N", "Ta", "N", "Ta", "Te", "Te", "Te", "Te", "Cd", "Cd", "Cd", "Cd", "Te", "Te", "Te", "Te", "Zn", "Zn", "Zn", "Zn", "Te", "Te", "Te", "Te", "Cd", "Cd", "Cd", "Cd", "Te", "Te", "Te", "Te", "Zn", "Zn", "Zn", "Zn", "Te", "Te", "Te", "Te", "Cd", "Cd", "Cd", "Cd", "Te", "Te", "Te", "Te", "Zn", "Zn", "Zn", "Zn", "Te", "Te", "Te", "Te", "Cd", "Cd", "Cd", "Cd", "Te", "Te", "Te", "Te", "Zn", "Zn", "Zn", "Zn", "Te", "Te", "Te", "Te", "Ta", "Ta", "N", "N", "N", "N", "Ta", "N", "Ta", "N", "Ta", "N", "Ta", "Ta", "Ta", "N", "N", "N", "N", "N", "Ta", "N", "N", "N", "N", "Ta", "N", "N", "Ta", "Ta", "Ta", "Ta", "Ta", "Ta", "Ta", "Ta", "Ta", "Ta", "Ta", "N", "N", "N", "N", "N", "N", "Ta", "Ta", "Ta", "Ta", "Ta", "Ta", "N", "N", "N", "N", "N", "N"], "cartesian_positions_angstrom": [[2.816, 5.231, -18.3], [2.808, 8.109, -18.301], [7.288, 2.181, -18.4], [7.29, 8.104, -18.44], [7.279, 5.207, -18.434], [2.902, 2.121, -18.104], [5.014, 5.186, -18.22], [0.578, 5.218, -18.121], [5.038, 8.063, -18.188], [0.582, 8.087, -18.102], [5.12, 2.248, -18.378], [0.616, 2.165, -18.013], [2.795, 3.678, -16.675], [2.695, 0.69, -16.63], [7.222, 6.652, -16.729], [2.736, 6.648, -16.678], [0.116, 3.645, -16.589], [0.255, 6.649, -16.498], [4.997, 3.587, -16.681], [0.105, 0.705, -16.558], [4.96, 0.738, -16.708], [5.266, 6.657, -16.46], [7.106, 0.648, -16.9], [7.119, 3.724, -16.893], [4.789, 5.152, -15.367], [4.774, 8.108, -15.326], [0.706, 5.118, -15.324], [0.67, 8.148, -15.306], [2.728, 5.026, -15.253], [-0.202, 2.185, -15.178], [2.738, 8.282, -15.238], [5.433, 2.172, -15.299], [7.058, 2.194, -14.219], [7.263, 4.368, -12.701], [7.244, 0.045, -12.676], [2.961, 0.072, -12.592], [3.004, 4.444, -12.58], [6.565, 6.663, -10.962], [1.965, 2.262, -11.164], [2.165, 6.726, -11.178], [6.588, 2.22, -10.92], [8.923, 6.697, -9.381], [4.374, 6.702, -9.283], [4.323, 2.234, -9.321], [8.882, 2.232, -9.259], [0.006, -0.026, -7.838], [0.006, 4.488, -7.836], [4.476, 0.032, -7.847], [4.475, 4.436, -7.846], [6.702, 8.936, -6.376], [6.702, 4.468, -6.376], [2.234, 0.0, -6.376], [2.234, 4.468, -6.376], [6.702, 6.702, -4.653], [6.702, 2.234, -4.653], [2.234, 6.702, -4.653], [2.234, 2.234, -4.653], [8.936, 6.702, -2.929], [0.0, 2.234, -2.929], [4.468, 6.702, -2.929], [4.468, 2.234, -2.929], [0.0, 0.0, -1.464], [0.0, 4.468, -1.464], [4.468, 0.0, -1.464], [4.468, 4.468, -1.464], [6.702, 8.936, 0.0], [6.702, 4.468, 0.0], [2.234, 0.0, 0.0], [2.234, 4.468, 0.0], [6.702, 6.702, 1.724], [6.702, 2.234, 1.724], [2.234, 6.702, 1.724], [2.234, 2.234, 1.724], [8.936, 6.702, 3.447], [0.0, 2.234, 3.447], [4.468, 6.702, 3.447], [4.468, 2.234, 3.447], [0.0, 0.0, 4.912], [0.0, 4.468, 4.912], [4.468, 0.0, 4.912], [4.468, 4.468, 4.912], [6.702, 8.936, 6.376], [6.702, 4.468, 6.376], [2.234, 0.0, 6.376], [2.234, 4.468, 6.376], [6.699, 6.709, 8.092], [6.695, 2.227, 8.157], [2.232, 6.694, 8.073], [2.258, 2.238, 8.115], [4.448, 6.772, 9.786], [0.012, 6.715, 9.775], [0.04, 2.17, 9.853], [4.444, 2.24, 9.912], [8.877, 4.474, 11.18], [4.452, 4.573, 11.229], [0.122, 8.865, 11.402], [4.307, 8.91, 11.446], [6.692, 8.594, 12.583], [2.195, 4.819, 12.657], [6.703, 4.241, 12.67], [2.193, 8.991, 13.031], [2.128, 6.725, 14.922], [7.854, 5.067, 14.976], [0.092, 6.576, 15.012], [0.091, 3.605, 15.138], [4.224, 6.567, 15.079], [4.239, 3.579, 15.129], [2.146, 3.598, 15.181], [4.695, 0.631, 15.166], [6.75, 0.513, 15.156], [8.712, 0.639, 15.261], [4.633, 5.096, 16.286], [2.236, 8.156, 16.404], [0.12, 7.983, 16.549], [4.571, 2.12, 16.442], [4.325, 8.063, 16.407], [2.242, 2.121, 16.548], [2.29, 5.068, 16.494], [6.668, 5.076, 16.552], [6.673, 8.046, 16.543], [6.686, 2.08, 16.557], [0.069, 2.117, 16.55], [4.348, 6.518, 17.933], [4.331, 3.662, 17.98], [-0.07, 6.605, 18.128], [-0.098, 3.534, 18.156], [2.083, 0.613, 17.951], [-0.175, 0.584, 18.136], [4.303, 0.642, 18.002], [2.124, 6.529, 17.97], [6.613, 6.616, 18.152], [6.611, 3.562, 18.167], [2.074, 3.623, 18.196], [6.583, 0.598, 18.218], [4.716, 5.096, 19.513], [0.151, 5.106, 19.518], [4.674, 8.042, 19.52], [0.174, 8.134, 19.772], [4.697, 2.108, 19.543], [0.163, 2.007, 19.728], [2.443, 2.091, 19.612], [6.919, 2.061, 19.843], [2.378, 5.155, 19.719], [6.903, 5.113, 19.786], [2.401, 8.02, 19.593], [6.903, 8.057, 19.844], [2.221, 6.568, 21.339], [6.734, 6.577, 21.439], [2.229, 0.656, 21.172], [6.718, 0.591, 21.46], [2.18, 3.574, 21.28], [6.686, 3.604, 21.374], [-0.055, 3.628, 21.164], [4.4, 3.607, 21.053], [-0.005, 6.556, 21.285], [4.466, 6.574, 21.097], [-0.027, 0.57, 21.454], [4.46, 0.609, 21.09]]}}, {"contact_face": "(100)", "contact_strains_percent": [-4.2, -4.2], "area_angstrom2": 79.8, "formula": "Cd16N54Ta52Te36Zn16", "electron_barrier_eV": 0.23, "hole_barrier_eV": 1.25, "interface_energy_J_per_m2": 1.19, "k_mesh": [4, 4, 1], "largest_force_eV_per_angstrom": 0.1, "relaxation_settled": true, "thickest_mixed_layer_angstrom": 0.0, "contact_atoms": 106, "contact_atoms_over_3.6_angstrom_from_the_semiconductors": 82, "structure_from_the_learned_potential": {"lattice_angstrom": [[8.936, 0.0, 0.0], [0.0, 8.936, 0.0], [4.472, 0.131, 43.267]], "species": ["N", "N", "N", "N", "Ta", "Ta", "Ta", "Ta", "Ta", "Ta", "Ta", "Ta", "Ta", "N", "N", "N", "N", "N", "Ta", "N", "N", "N", "N", "N", "N", "Ta", "N", "N", "Ta", "Ta", "Ta", "Ta", "N", "Ta", "Ta", "Te", "Te", "Te", "Te", "Cd", "Cd", "Cd", "Cd", "Te", "Te", "Te", "Te", "Zn", "Zn", "Zn", "Zn", "Te", "Te", "Te", "Te", "Cd", "Cd", "Cd", "Cd", "Te", "Te", "Te", "Te", "Zn", "Zn", "Zn", "Zn", "Te", "Te", "Te", "Te", "Cd", "Cd", "Cd", "Cd", "Te", "Te", "Te", "Te", "Zn", "Zn", "Zn", "Zn", "Te", "Te", "Te", "Te", "Cd", "Cd", "Cd", "Cd", "Te", "Te", "Te", "Te", "Zn", "Zn", "Zn", "Zn", "Te", "Te", "Te", "Te", "Ta", "N", "Ta", "Ta", "Ta", "Ta", "Ta", "N", "N", "N", "N", "Ta", "N", "N", "N", "N", "Ta", "N", "N", "N", "N", "N", "N", "Ta", "Ta", "Ta", "Ta", "Ta", "Ta", "Ta", "Ta", "Ta", "N", "N", "N", "N", "N", "N", "N", "N", "N", "N", "N", "N", "Ta", "Ta", "Ta", "Ta", "Ta", "Ta", "Ta", "Ta", "Ta", "N", "N", "N", "N", "N", "N", "N", "N", "N", "Ta", "Ta", "Ta", "Ta", "Ta", "Ta", "Ta", "Ta", "Ta"], "cartesian_positions_angstrom": [[0.037, 3.638, -17.958], [0.004, 0.754, -17.943], [8.889, 6.652, -17.954], [5.909, 6.649, -17.926], [1.562, 2.154, -18.196], [4.478, 2.122, -18.299], [1.511, 8.243, -17.974], [1.508, 5.08, -18.065], [7.337, 5.078, -18.054], [7.344, 8.26, -17.971], [7.416, 2.201, -17.883], [4.487, 5.06, -18.045], [4.46, 8.227, -17.881], [2.997, 6.628, -17.776], [5.862, 3.568, -17.384], [5.886, 0.795, -17.334], [2.988, 0.801, -17.348], [2.997, 3.574, -17.47], [8.785, 6.659, -15.902], [7.532, 8.22, -15.736], [7.539, 5.05, -15.885], [1.394, 8.142, -15.714], [1.394, 5.144, -15.813], [7.538, 2.187, -15.54], [1.311, 2.186, -15.483], [3.044, 6.637, -15.746], [4.404, 8.13, -15.545], [4.409, 5.168, -15.589], [5.83, 3.741, -15.369], [5.857, 0.618, -15.327], [2.914, 0.756, -15.303], [2.902, 3.626, -15.398], [4.434, 2.196, -15.007], [8.913, 0.666, -14.855], [8.908, 3.724, -14.923], [6.968, 0.175, -12.711], [6.986, 4.353, -12.793], [1.956, 0.132, -12.684], [1.965, 4.324, -12.759], [6.788, 6.718, -11.152], [2.165, 6.677, -11.121], [6.747, 2.299, -10.89], [2.193, 2.262, -10.848], [4.48, 6.694, -9.473], [8.934, 6.694, -9.316], [4.479, 2.239, -9.28], [8.924, 2.241, -9.168], [0.0, -0.032, -7.791], [0.001, 4.499, -7.783], [4.471, -0.042, -7.848], [4.471, 4.507, -7.842], [6.702, 8.936, -6.376], [6.702, 4.468, -6.376], [2.234, 0.0, -6.376], [2.234, 4.468, -6.376], [6.702, 6.702, -4.653], [6.702, 2.234, -4.653], [2.234, 6.702, -4.653], [2.234, 2.234, -4.653], [8.936, 6.702, -2.929], [0.0, 2.234, -2.929], [4.468, 6.702, -2.929], [4.468, 2.234, -2.929], [0.0, 0.0, -1.464], [0.0, 4.468, -1.464], [4.468, 0.0, -1.464], [4.468, 4.468, -1.464], [6.702, 8.936, 0.0], [6.702, 4.468, 0.0], [2.234, 0.0, 0.0], [2.234, 4.468, 0.0], [6.702, 6.702, 1.724], [6.702, 2.234, 1.724], [2.234, 6.702, 1.724], [2.234, 2.234, 1.724], [8.936, 6.702, 3.447], [0.0, 2.234, 3.447], [4.468, 6.702, 3.447], [4.468, 2.234, 3.447], [0.0, 0.0, 4.912], [0.0, 4.468, 4.912], [4.468, 0.0, 4.912], [4.468, 4.468, 4.912], [6.702, 8.936, 6.376], [6.702, 4.468, 6.376], [2.234, 0.0, 6.376], [2.234, 4.468, 6.376], [6.773, 6.707, 8.101], [6.77, 2.231, 8.045], [2.176, 6.707, 8.103], [2.176, 2.231, 8.048], [4.472, 2.208, 9.647], [8.936, 2.187, 9.868], [4.475, 6.712, 9.767], [8.937, 6.712, 10.01], [4.469, 0.035, 11.14], [4.456, 4.414, 11.069], [0.031, 0.046, 11.478], [0.009, 4.388, 11.368], [2.42, 0.233, 12.802], [6.536, 0.247, 12.813], [2.372, 4.218, 12.678], [6.555, 4.258, 12.67], [5.994, 2.326, 14.821], [4.41, 6.839, 15.059], [2.978, 8.358, 15.504], [2.93, 2.34, 15.025], [2.813, 5.462, 15.205], [5.853, 8.328, 15.518], [5.948, 5.386, 15.254], [1.425, 6.871, 15.514], [4.49, 0.988, 15.531], [4.488, 3.776, 15.367], [7.403, 6.845, 15.507], [8.882, 8.213, 15.748], [1.391, 0.893, 15.699], [7.364, 0.897, 15.817], [1.419, 3.809, 15.615], [7.304, 3.722, 15.691], [8.881, 2.456, 15.752], [2.956, 8.258, 17.662], [3.013, 5.34, 17.183], [2.976, 2.394, 17.152], [5.776, 8.305, 17.666], [5.835, 5.346, 17.261], [0.063, 8.295, 17.774], [7.335, 6.787, 17.781], [1.543, 1.0, 17.966], [4.414, 3.846, 17.769], [4.341, 0.958, 17.935], [1.524, 3.876, 17.81], [1.531, 6.679, 17.953], [7.317, 3.929, 17.896], [4.415, 6.679, 18.123], [7.355, 0.814, 18.032], [8.834, 2.387, 17.828], [8.89, 5.337, 17.8], [5.917, 2.329, 17.914], [1.323, 3.964, 20.786], [1.333, 0.948, 20.28], [1.362, 6.856, 20.173], [7.37, 3.92, 20.949], [7.331, 1.035, 20.438], [7.368, 6.81, 20.924], [4.408, 3.943, 20.906], [4.44, 0.949, 20.172], [4.354, 6.89, 20.323], [5.855, 2.585, 20.06], [5.909, 8.318, 20.133], [5.881, 5.386, 20.361], [2.91, 2.503, 20.155], [2.888, 8.386, 20.035], [2.882, 5.343, 20.283], [8.818, 2.539, 20.066], [8.747, 8.29, 20.084], [8.743, 5.369, 20.036], [8.837, 2.384, 22.676], [8.894, 8.37, 22.223], [8.886, 5.479, 22.988], [5.812, 2.374, 22.838], [5.786, 8.397, 22.263], [5.815, 5.437, 22.899], [2.885, 2.335, 22.289], [2.905, 8.354, 22.168], [2.874, 5.509, 22.721], [4.277, 0.868, 23.1], [4.355, 7.021, 23.128], [4.269, 3.83, 23.041], [1.424, 0.89, 22.802], [1.417, 7.038, 23.148], [1.419, 3.883, 22.922], [7.334, 0.867, 22.785], [7.371, 6.997, 23.094], [7.383, 3.902, 23.043]]}, "structure_relaxed_in_r2scan": {"lattice_angstrom": [[8.936, 0.0, 0.0], [0.0, 8.936, 0.0], [4.345, -0.112, 43.388]], "species": ["N", "N", "N", "N", "Ta", "Ta", "Ta", "Ta", "Ta", "Ta", "Ta", "Ta", "Ta", "N", "N", "N", "N", "N", "Ta", "N", "N", "N", "N", "N", "N", "Ta", "N", "N", "Ta", "Ta", "Ta", "Ta", "N", "Ta", "Ta", "Te", "Te", "Te", "Te", "Cd", "Cd", "Cd", "Cd", "Te", "Te", "Te", "Te", "Zn", "Zn", "Zn", "Zn", "Te", "Te", "Te", "Te", "Cd", "Cd", "Cd", "Cd", "Te", "Te", "Te", "Te", "Zn", "Zn", "Zn", "Zn", "Te", "Te", "Te", "Te", "Cd", "Cd", "Cd", "Cd", "Te", "Te", "Te", "Te", "Zn", "Zn", "Zn", "Zn", "Te", "Te", "Te", "Te", "Cd", "Cd", "Cd", "Cd", "Te", "Te", "Te", "Te", "Zn", "Zn", "Zn", "Zn", "Te", "Te", "Te", "Te", "Ta", "N", "Ta", "Ta", "Ta", "Ta", "Ta", "N", "N", "N", "N", "Ta", "N", "N", "N", "N", "Ta", "N", "N", "N", "N", "N", "N", "Ta", "Ta", "Ta", "Ta", "Ta", "Ta", "Ta", "Ta", "Ta", "N", "N", "N", "N", "N", "N", "N", "N", "N", "N", "N", "N", "Ta", "Ta", "Ta", "Ta", "Ta", "Ta", "Ta", "Ta", "Ta", "N", "N", "N", "N", "N", "N", "N", "N", "N", "Ta", "Ta", "Ta", "Ta", "Ta", "Ta", "Ta", "Ta", "Ta"], "cartesian_positions_angstrom": [[0.048, 3.754, -18.009], [0.041, 0.894, -18.067], [8.887, 6.779, -18.054], [5.9, 6.754, -18.099], [1.623, 2.306, -18.295], [4.479, 2.292, -18.089], [1.559, 8.419, -18.065], [1.596, 5.104, -18.163], [7.31, 5.152, -18.191], [7.327, 8.401, -18.083], [7.419, 2.31, -18.034], [4.483, 5.137, -18.173], [4.49, 8.376, -17.997], [3.007, 6.736, -17.867], [5.895, 3.715, -17.41], [5.91, 0.923, -17.432], [2.995, 0.948, -17.396], [2.994, 3.694, -17.365], [8.821, 6.744, -16.022], [7.59, 8.347, -15.898], [7.581, 5.164, -15.877], [1.423, 8.257, -15.854], [1.431, 5.304, -15.73], [7.588, 2.277, -15.565], [1.33, 2.283, -15.348], [3.148, 6.734, -15.839], [4.413, 8.277, -15.723], [4.435, 5.258, -15.606], [5.937, 3.852, -15.368], [5.982, 0.8, -15.385], [2.944, 0.888, -15.318], [2.953, 3.697, -15.291], [4.503, 2.292, -15.134], [8.933, 0.722, -14.896], [8.932, 3.831, -14.904], [6.922, 0.155, -12.787], [6.945, 4.351, -12.762], [2.007, 0.08, -12.754], [1.977, 4.371, -12.706], [6.811, 6.724, -11.198], [2.171, 6.7, -11.092], [6.745, 2.243, -10.928], [2.172, 2.213, -10.946], [4.505, 6.707, -9.459], [8.924, 6.71, -9.304], [4.456, 2.235, -9.302], [8.931, 2.233, -9.185], [-0.002, -0.022, -7.807], [-0.001, 4.496, -7.812], [4.47, -0.032, -7.876], [4.469, 4.505, -7.878], [6.702, 8.936, -6.376], [6.702, 4.468, -6.376], [2.234, 0.0, -6.376], [2.234, 4.468, -6.376], [6.702, 6.702, -4.653], [6.702, 2.234, -4.653], [2.234, 6.702, -4.653], [2.234, 2.234, -4.653], [8.936, 6.702, -2.929], [0.0, 2.234, -2.929], [4.468, 6.702, -2.929], [4.468, 2.234, -2.929], [0.0, 0.0, -1.464], [0.0, 4.468, -1.464], [4.468, 0.0, -1.464], [4.468, 4.468, -1.464], [6.702, 8.936, 0.0], [6.702, 4.468, 0.0], [2.234, 0.0, 0.0], [2.234, 4.468, 0.0], [6.702, 6.702, 1.724], [6.702, 2.234, 1.724], [2.234, 6.702, 1.724], [2.234, 2.234, 1.724], [8.936, 6.702, 3.447], [0.0, 2.234, 3.447], [4.468, 6.702, 3.447], [4.468, 2.234, 3.447], [0.0, 0.0, 4.912], [0.0, 4.468, 4.912], [4.468, 0.0, 4.912], [4.468, 4.468, 4.912], [6.702, 8.936, 6.376], [6.702, 4.468, 6.376], [2.234, 0.0, 6.376], [2.234, 4.468, 6.376], [6.751, 6.706, 8.136], [6.746, 2.231, 8.073], [2.184, 6.704, 8.135], [2.18, 2.232, 8.07], [4.461, 2.221, 9.674], [8.934, 2.216, 9.85], [4.466, 6.706, 9.801], [8.936, 6.714, 9.989], [4.458, 0.046, 11.185], [4.416, 4.411, 11.162], [0.089, 0.069, 11.448], [-0.005, 4.399, 11.393], [2.412, 0.246, 12.813], [6.599, 0.21, 12.757], [2.312, 4.242, 12.72], [6.561, 4.28, 12.687], [5.973, 2.279, 14.796], [4.335, 6.758, 15.155], [2.856, 8.331, 15.572], [2.93, 2.31, 15.065], [2.723, 5.446, 15.29], [5.755, 8.272, 15.368], [5.887, 5.168, 15.325], [1.342, 6.816, 15.534], [4.432, 0.929, 15.447], [4.436, 3.717, 15.279], [7.286, 6.831, 15.692], [8.799, 8.158, 15.882], [1.303, 0.852, 15.686], [7.298, 0.821, 15.816], [1.393, 3.729, 15.723], [7.211, 3.64, 15.804], [8.849, 2.388, 15.881], [2.876, 8.184, 17.717], [2.984, 5.294, 17.279], [3.014, 2.303, 17.232], [5.644, 8.19, 17.474], [5.704, 5.29, 17.365], [-0.008, 8.217, 17.889], [7.202, 6.724, 17.908], [1.53, 0.977, 17.997], [4.332, 3.795, 17.945], [4.334, 0.816, 18.086], [1.5, 3.795, 17.942], [1.494, 6.578, 18.093], [7.221, 3.9, 18.016], [4.359, 6.692, 18.263], [7.202, 0.672, 18.04], [8.726, 2.309, 17.926], [8.839, 5.261, 17.974], [5.833, 2.285, 17.961], [1.191, 3.895, 20.585], [1.221, 0.832, 20.169], [1.208, 6.794, 20.231], [7.182, 3.878, 20.957], [7.141, 0.933, 20.49], [7.192, 6.744, 20.986], [4.277, 3.868, 20.984], [4.293, 0.913, 20.401], [4.221, 6.792, 20.687], [5.704, 2.516, 20.119], [5.731, 8.274, 20.35], [5.712, 5.318, 20.384], [2.816, 2.416, 20.19], [2.783, 8.289, 20.105], [2.787, 5.289, 20.359], [8.624, 2.407, 20.134], [8.558, 8.226, 20.084], [8.559, 5.334, 20.131], [8.718, 2.278, 22.313], [8.75, 8.315, 22.287], [8.739, 5.389, 22.972], [5.67, 2.303, 22.908], [5.678, 8.362, 22.495], [5.71, 5.316, 23.108], [2.692, 2.266, 22.328], [2.706, 8.317, 22.255], [2.679, 5.398, 22.756], [4.097, 0.838, 23.117], [4.186, 6.94, 23.161], [4.086, 3.755, 23.133], [1.225, 0.862, 22.929], [1.259, 6.952, 23.176], [1.225, 3.743, 22.949], [7.264, 0.842, 22.924], [7.25, 6.924, 23.171], [7.302, 3.756, 23.058]]}}], "notes_on_the_results": {"notes": ["in cells 1, 2 and 3 the two interfaces together are rich in the semiconductor's anions, as the search could choose among a face's endings and add atoms; a real contact with fewer to draw on could have another barrier", "at this strain the contact's ideal crystal is unstable, and distorts in the cell as it does in the bulk; the interface energy is rough, since a thin film needn't distort just as that bulk does, and each 0.03 eV an atom between them is worth about 0.3 J/m², or 36% of the interface energy", "the search could add or remove atoms at the chemical potentials given, as if from a reservoir, and the interface energy includes what that gained; had the two crystals been their only source, with pure elements left over or the alloy's proportions shifted, the same cells would give 1.41 J/m², or less if those elements reacted in turn", "along (001) this ordered alloy is a stack of pure planes, and the search tried only three of each face's four endings, so which parent compound's layer meets the contact, and a surplus of up to a plane, may come from that limit or from only a slight preference"]}, "run_times": ["structure search with the learned potential PET-MAD, 3 runs (85 to 174 atoms): 583 to 1,142 s each on 16 vCPUs (AMD EPYC).", "r²SCAN relaxation in our DFT code, 3 runs (85 to 174 atoms): 301 to 1,442 s each on 16 vCPUs (AMD EPYC, Intel Xeon).", "r²SCAN single point in our DFT code (85 atoms): 363 s on 16 vCPUs (Intel Xeon).", "r²SCAN single point in our DFT code, 2 runs (158 to 174 atoms): 283 to 287 s each on 60 vCPUs (AMD EPYC).", "relaxation of the strained bulk contact with the learned potential PET-MAD, 3 runs (2 atoms): 16 to 24 s each on 4 vCPUs (AMD EPYC, Intel Xeon).", "relaxations of a shaken bulk supercell with the learned potential PET-MAD, 3 runs (32 to 72 atoms): 34 to 62 s each on 16 vCPUs (AMD EPYC).", "r²SCAN relaxation of a bulk supercell of the contact in our DFT code, 3 runs (32 to 72 atoms): 69 to 201 s each on 16 vCPUs (Intel Xeon).", "r²SCAN single point of a bulk supercell of the contact in our DFT code, 6 runs (32 to 72 atoms): 19 to 125 s each on 16 vCPUs (AMD EPYC, Intel Xeon).", "r²SCAN single points of the bulk references in our DFT code (2 atoms): 4 s on 16 vCPUs (AMD EPYC)."]}